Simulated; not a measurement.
{"formula": "LiPbAuSe2", "space_group": "P2/c", "property": "electric field gradients and quadrupole couplings", "method": {"name": "r²SCAN+rVV10", "program": "dft", "known_error": "These runs use's own PAW data, which differ from the ground state's."}, "notes": ["The gradients are for atoms at rest. Vzz is the tensor's principal value of largest size. A coupling is the size of eQVzz/h, for the isotope's tabulated quadrupole moment Q (Stone, IAEA, INDC(NDS)-0833, 2021).", "Spin–orbit coupling is left out, which can move the gradients at and beside Pb and Au. In our tests it moved some heavy elements' by next to nothing, and Bi's in Bi₂Se₃ by over half.", "We haven't compared a gradient at Pb with measurement, so the known error doesn't cover it.", "The remaining notes are on the crystal's structure and ground state.", "Without spin–orbit coupling, the gap in r²SCAN+rVV10 of a compound of Pb, Bi or Po can be far wider than the real one, as it is in PbTe and Bi₂Te₃.", "With spin–orbit coupling a gap in r²SCAN+rVV10 is usually too narrow, so it needn't be nearer the real one than the gap without."], "values": {"sites": {"Li": {"Vzz_1e21_V_per_m2": 0.053, "asymmetry": 0.57, "isotope": "7Li", "quadrupole_coupling_size_MHz": 0.051, "highest_NQR_line_MHz": 0.027}, "Pb": {"Vzz_1e21_V_per_m2": 9.86, "asymmetry": 0.22}, "Au": {"Vzz_1e21_V_per_m2": -48.9, "asymmetry": 0.06, "Vzz_axis": "towards a neighbouring Se", "isotope": "197Au", "quadrupole_coupling_size_MHz": 647, "highest_NQR_line_MHz": 324}, "Se": {"Vzz_1e21_V_per_m2": 14.8, "asymmetry": 0.64}}}, "structure": {"cell": {"a": 7.103, "b": 4.722, "c": 7.427, "beta": 101.63}, "sites": [["Li", "2e", 0, 0.4854, 0.25], ["Pb", "2f", 0.5, 0.8655, 0.25], ["Au", "2a", 0, 0, 0], ["Se", "4g", 0.2688, 0.3233, 0.0385]], "relaxed_in": "r²SCAN+rVV10", "starting_structure": "a calculated one from the Alexandria database"}, "ground_state": {"method": "r²SCAN+rVV10", "program": "dft", "energy_above_hull_meV_per_atom": 67, "magnetic_order": "none"}, "notes_on_the_results": {"notes": ["Among the atoms of Au, Vzz lies along 2 different directions.", "By Löwdin's projections in the DFT code, Au's d orbitals hold 9.72 electrons, and dxy + dx²−y² − (dxz + dyz)/2 − dz² is +0.21, with z along the axis of Vzz. These counts move charge from anions to cations, so they compare only between sites with like neighbours, and to about 0.03 electron. A positive imbalance makes Vzz more positive, but uneven p orbitals, which aren't counted, often outweigh it.", "The gradient at Au is less sure than the known error says. Those of linear gold(I) were 11 to 38% too small, and those of square-planar gold(III) up to 1.9 mm/s off, most of all where the measured one is near zero."]}, "run_times": {"this_property": ["r²SCAN+rVV10 single point with electric field gradients (10 atoms, 150 k-points): 36 s on 4 vCPUs (Intel Xeon).", "r²SCAN+rVV10 single point (10 atoms, 150 k-points): 37 s on 4 vCPUs (Intel Xeon).", "Together these used 4.9 vCPU-minutes."]}}